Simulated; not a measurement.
{"formula": "YSeF", "space_group": "P6_3/mmc", "property": "band gap", "method": {"name": "HSE06, without phonons or spin–orbit coupling, but for the values that name the coupling", "program": "dft", "known_error": "In our tests on 150 semiconductors to which it gave 1 to 4 eV, HSE06 missed the measured gap by 0.3 eV on average, and was up to about 1 eV too narrow in ionic ones."}, "notes": ["The change that spin–orbit coupling makes to the gap is from HSE06 made self-consistent with it.", "In our tests on 16 gaps under 4 eV, HSE06 with the coupling was 0.2 eV narrower than measured on average, and it can be 1 eV narrower in an ionic crystal."], "caution": "The crystal's structure or ground state is in some doubt; see the notes after the results.", "structure": {"cell": {"a": 4.082, "c": 17.804}, "sites": [["Y", "2a", 0, 0, 0], ["Y", "2c", "1/3", "2/3", 0.25], ["Se", "4f", "1/3", "2/3", 0.089], ["F", "2b", 0, 0, 0.25], ["F", "2d", "1/3", "2/3", 0.75]], "relaxed_in": "r²SCAN", "starting_structure": "a calculated one from the Alexandria database"}, "values": {"band_gap_eV": 2.71, "gap_type": "indirect", "valence_top_at": "Γ", "conduction_bottom_at": "M", "least_direct_gap_eV": 3.59, "least_direct_gap_at": "M", "band_gap_with_spin_orbit_eV": 2.55, "least_direct_gap_with_spin_orbit_eV": 3.49}, "ground_state": {"method": "r²SCAN", "program": "dft", "energy_above_hull_meV_per_atom": 39, "band_gap_eV": 2.25, "magnetic_order": "none"}, "notes_on_the_results": {"notes": ["The remaining notes are on the crystal's structure and ground state.", "Another structure of this formula, one from the Materials Project in space group P2_1/m, lies 27 meV per atom below the crystal."]}, "run_times": {"this_property": ["HSE06 single point (12 atoms, 72 k-points): 28 s on 16 vCPUs (Intel Xeon).", "r²SCAN+SOC single point with band energies (12 atoms, 50 k-points, with a search for the band edges over many further k-points): 5 s on 16 vCPUs (AMD EPYC).", "HSE06 single point with band energies (12 atoms, 50 k-points, bands at 2 k-points): 37 s on 16 vCPUs (Intel Xeon).", "HSE06+SOC single point with band energies (12 atoms, 50 k-points, bands at 1 k-point): 2.8 min on 32 vCPUs (Intel Xeon).", "Together these used 1.8 vCPU-hours."]}}